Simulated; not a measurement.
{"formula": "AuRhO2", "space_group": "P6_3/mmc", "property": "infrared spectrum", "method": {"name": "r²SCAN, from the harmonic vibrations at Γ and the Born charges", "program": "dft", "known_error": "In our tests of r²SCAN on 200 measured infrared and Raman lines of 41 crystals, half of the frequencies were within 1.6% and nine in ten within 7%, soft ones worst, but no intensity was compared with a measurement."}, "notes": ["By symmetry, the optical modes are A1g + E1g + 2E2g, seen in Raman spectra alone; 2A2u + 2E1u, seen in infrared spectra alone; and 2B1g + 2B2u + 2E2u, seen in neither.", "Only a few kinds of bond are examined in naming a mode's motion, so it may also stretch others.", "The lines are at their harmonic, transverse frequencies. Stability away from Γ wasn't calculated. Intensities are areas, averaged over directions and for a mole of the formula as it's written. A relative one has the largest as 100, and is null where symmetry forbids the line. Brackets give the direction of the field that is absorbed. Only the main shares of the kinetic energy are given.", "The values leave out spin–orbit coupling."], "caution": "The crystal's structure or ground state is in some doubt; see the notes after the results.", "values": {"infrared_active_lines": 4, "strongest_line_cm-1": 585, "its_intensity_km_per_mol": 1131, "total_intensity_km_per_mol": 1471, "highest_polar_longitudinal_frequency_cm-1": 668, "lines": [{"frequency_cm-1": 45, "symmetry": "E2u", "relative_intensity": null, "raman_active": false, "kinetic_energy": "Rh 78%, O 22%"}, {"frequency_cm-1": 70, "symmetry": "E2g", "relative_intensity": null, "raman_active": true, "kinetic_energy": "Au 100%"}, {"frequency_cm-1": 107, "symmetry": "E1u (⊥ c)", "relative_intensity": 0, "raman_active": false, "kinetic_energy": "Rh 51%, Au 40%"}, {"frequency_cm-1": 140, "symmetry": "B1g", "relative_intensity": null, "raman_active": false, "kinetic_energy": "Au 97%"}, {"frequency_cm-1": 180, "symmetry": "B2u", "relative_intensity": null, "raman_active": false, "kinetic_energy": "Rh 88%"}, {"frequency_cm-1": 238, "symmetry": "A2u (∥ c)", "relative_intensity": 1, "raman_active": false, "kinetic_energy": "Rh 59%, Au 39%"}, {"frequency_cm-1": 494, "symmetry": "E1g", "relative_intensity": null, "raman_active": true, "kinetic_energy": "O 100%", "motion": "stretches Rh–O"}, {"frequency_cm-1": 518, "symmetry": "E2g", "relative_intensity": null, "raman_active": true, "kinetic_energy": "O 100%", "motion": "stretches Rh–O"}, {"frequency_cm-1": 555, "symmetry": "E2u", "relative_intensity": null, "raman_active": false, "kinetic_energy": "O 78%, Rh 22%", "motion": "stretches Rh–O"}, {"frequency_cm-1": 585, "symmetry": "E1u (⊥ c)", "relative_intensity": 100, "raman_active": false, "kinetic_energy": "O 81%, Rh 18%", "motion": "stretches Rh–O"}, {"frequency_cm-1": 603, "symmetry": "A1g", "relative_intensity": null, "raman_active": true, "kinetic_energy": "O 100%", "motion": "stretches Au–O and Rh–O"}, {"frequency_cm-1": 629, "symmetry": "B2u", "relative_intensity": null, "raman_active": false, "kinetic_energy": "O 88%", "motion": "stretches Au–O and Rh–O"}, {"frequency_cm-1": 641, "symmetry": "B1g", "relative_intensity": null, "raman_active": false, "kinetic_energy": "O 97%", "motion": "stretches Au–O"}, {"frequency_cm-1": 645, "symmetry": "A2u (∥ c)", "relative_intensity": 28, "raman_active": false, "kinetic_energy": "O 88%", "motion": "stretches Au–O and Rh–O"}]}, "structure": {"cell": {"a": 3.096, "c": 12.243}, "sites": [["Au", "2c", "1/3", "2/3", 0.25], ["Rh", "2a", 0, 0, 0], ["O", "4f", "1/3", "2/3", 0.0815]], "relaxed_in": "r²SCAN", "starting_structure": "a calculated one from the Alexandria database"}, "ground_state": {"method": "r²SCAN", "program": "dft", "energy_above_hull_meV_per_atom": 58, "magnetic_order": "none"}, "notes_on_the_results": {"notes": ["The Born charges, as means over directions and each element's atoms, are 0.94 for Au, 2.66 for Rh and −1.80 for O. A line's dipole needn't follow from the mean Born charges, since their principal values run from 0.26 to 2.30 for Au and from 0.86 to 3.56 for Rh.", "The remaining notes are on the crystal's structure and ground state.", "In our tests on compounds of Rh, Ir, Pd, Pt or Au with oxygen or a halogen, so narrow a gap in r²SCAN was typically 45 to 65% narrower than HSE06's, which may itself be too wide."]}, "run_times": {"this_property": ["r²SCAN DFPT Γ-point phonons, permittivity and Born charges with their ground state (8 atoms, 300 k-points, further k-points of its own for the field's response): 28 s on 16 vCPUs (Intel Xeon)."]}}